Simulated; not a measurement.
{"formula": "Sr3IrIn3Ge2", "space_group": "P-62m", "property": "Bader charges", "method": {"name": "r²SCAN, with Bader's analysis of the density", "program": "our DFT code", "known_error": "In our tests on over 100 crystals, our DFT code's and VASP's mean charges of an element differed by 0.01 e in the median, and by about 0.3 e at most, in perchlorates, where our DFT code's match a calculation with all the electrons."}, "notes": ["A Bader charge is not an oxidation state: in a salt it's usually smaller, and in an alloy it also counts how the atoms share the space.", "Our own script averages the atoms' charges, and gives any maximum of the density on a bond between two like atoms of a non-metal or metalloid to those atoms.", "Electrons between the atoms, as in an electride, count as an atom's unless the density has a maximum there.", "The values leave out spin–orbit coupling."], "values": {"mean_charges_e": {"Sr": 1.32, "Ir": -1.54, "In": 0.09, "Ge": -1.35}, "mean_basin_volumes_Å3": {"Sr": 19.2, "Ir": 29.7, "In": 24.7, "Ge": 32.2}}, "structure": {"cell": {"a": 7.509, "c": 4.622}, "sites": [["Sr", "3f", 0.4141, 0, 0], ["Ir", "1a", 0, 0, 0], ["In", "3g", 0.7649, 0, 0.5], ["Ge", "2d", "1/3", "2/3", 0.5]], "relaxed_in": "r²SCAN", "starting_structure": "a calculated one from the Alexandria database"}, "ground_state": {"method": "r²SCAN", "program": "our DFT code", "energy_above_hull_meV_per_atom": 94, "magnetic_order": "none"}, "run_times": {"this_property": ["Our DFT code, r²SCAN single point with Bader charges (9 atoms, 539 k-points): 48 s on 4 vCPUs (Intel Xeon)."]}}